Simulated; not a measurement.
{"material": "amorphous Hf₀.₈La₀.₂O₁.₉ on Si₃Ge", "family": "amorphous insulators on silicon, germanium and other cubic channels", "design": {"channel": "Si3Ge", "host": "Hf", "guest": "La", "share": 0.2, "nitrogen": 0}, "what": "one periodic stack of amorphous Hf₀.₈La₀.₂O₁.₉ and Si₃Ge(001), with two interfaces", "formula": "Hf32La8Ge24O92Si64", "method": "A stack is periodic, with two abrupt interfaces on Si₃Ge(001), and has no native oxide, interlayer, hydrogen or fixed charge. The insulator has just enough extra anions to take the electrons of the faces' cut bonds. The channel is an unstrained, ordered cell of eight atoms, and not a random alloy. The insulator was melted and quenched between the faces by the learned potential PET-MAD, with every mass set to 25 u, under restraints that keep the channel whole, its back bonds free of anions, the anions apart and the film unpolarised. Then r²SCAN relaxed it for up to about eight steps at one k-point, with the channel's inner planes held, and lined up the two sides by the potentials at their atoms. The insulator's edges are medians over 6 cells of the glass alone, which PET-MAD quenched and r²SCAN relaxed. They are from PBE0 with 1/ε∞ of exact exchange, in one snapshot of PET-MAD's zero-point and 300 K vibrations. The channel's edges are HSE06's at r²SCAN's lattice, with the valence edge raised as spin–orbit coupling raises r²SCAN's. The code is our DFT code, but for the channel's lattice and spin–orbit shift and the glass's ε∞, which are VASP's.", "check_against_measurements": {"summary": "This method failed its check, against internal photoemission from one group on 12 channels and photoemission from seven groups on silicon. Between channels, a change in the insulator's conduction edge over the channel's valence edge was 0.68 eV off (root mean square), where 0.5 was allowed and predicting no change gives 0.70. A change of insulator was 0.69 eV off for electrons, against 0.64, and 0.87 for holes, against 0.92. Without silica, both were about twice as far off as predicting no change. Against internal photoemission, the conduction edges of insulators other than silica lay 0.5 eV too low on silicon, on average, and 0.5 eV too high on germanium. Barriers for holes were 0.7 eV too high on average, and Al₂O₃'s and HfO₂'s on silicon 0.9 to 2.3 eV too high. Nine of the alloy channels weren't compared, SiGe among them. The channel's gap, which the barrier for electrons subtracts, is unchecked, as are the density, the permittivity and the bonds.", "properties": {}}, "caveats": ["The potential feels no long-range field, and it sets where the ions near the interface end up, and so the interface's dipole. Melting eight pairs again in r²SCAN moved their mean barriers by up to 0.7 eV, and the standard errors leave that out.", "A stack has a gap if r²SCAN gives it over 0.3 eV at its one k-point. The others are averaged in, and the mean is unsound if they are the majority.", "By our own rule, a cell is partly crystallised if its cations' strongest Bragg peak is over half a perfect crystal's. Glassy ones have 0.15 to 0.4 of it, and some lie between.", "The hybrid's gaps of these glasses can miss those of real films by about 2 eV either way. Silica's is 9.9 eV against a measured 8.9 (Afanas'ev and Stesmans, 2000)."], "against_photoemission": "This very pair wasn't compared. In the check's HfO₂ on Si, the insulator's conduction edge over the channel's valence edge is 0.65 eV below the median of 3 series of measurements (whose values span 0.1 eV), and the barrier for holes is 1.12 eV above the median of 6 series of measurements (whose values span 0.6 eV). In the check's Hf₀.₉Si₀.₁O₂ on Si, the insulator's conduction edge over the channel's valence edge is 0.25 eV below one group's measured value, and the barrier for holes is 0.63 eV above one group's measured value. This design may miss by another amount.", "this_stack": {"electron_barrier_ev": 1.526, "hole_barrier_ev": 3.78, "r2scan_gap_at_one_k_point_ev": 0.764}, "mean_of_all_stacks": {"electron_barrier_ev": 1.893, "hole_barrier_ev": 3.417, "percent_with_a_gap": 90.0}, "partly_crystallised": false, "strongest_bragg_peak_of_the_cations": 0.297, "mean_atom_of_the_channel_faces": {"bonds_to_insulator_anions": 2.062, "bonds_to_insulator_cations": 0.062, "bonds_along_the_face": 0.0, "share_with_under_four_bonds": 0.125}, "largest_force_left_ev_angstrom": 0.45, "quench_ps": 14.1, "structure_from_learned_potential": {"lattice_angstrom": [[10.99, 0.0, 0.0], [0.0, 10.99, 0.0], [0.0, 0.0, 31.028]], "sites_fractional": [["Si", 0.9838, 0.9795, 0.4457], ["Si", 0.263, 0.2723, 0.4442], ["Si", 0.9734, 0.4929, 0.4463], ["Si", 0.2901, 0.7671, 0.4475], ["Si", 0.4605, 0.008, 0.4491], ["Si", 0.7979, 0.2566, 0.4523], ["Si", 0.475, 0.4752, 0.4482], ["Si", 0.7807, 0.7877, 0.4281], ["Ge", 0.1189, 0.3819, 0.4024], ["Si", 0.3673, 0.1335, 0.3977], ["Ge", 0.1298, 0.865, 0.4049], ["Si", 0.3858, 0.6246, 0.4012], ["Ge", 0.6279, 0.3589, 0.4089], ["Si", 0.8891, 0.1271, 0.4002], ["Ge", 0.6106, 0.8932, 0.4031], ["Si", 0.876, 0.6232, 0.3959], ["Si", 0.0043, 0.253, 0.3546], ["Ge", 0.2458, 0.9982, 0.3555], ["Si", 0.0042, 0.7513, 0.3549], ["Ge", 0.2511, 0.5048, 0.356], ["Si", 0.503, 0.25, 0.356], ["Ge", 0.7543, 0.007, 0.3557], ["Si", 0.5029, 0.7513, 0.3555], ["Ge", 0.7414, 0.4929, 0.3565], ["Si", 0.1236, 0.1264, 0.3099], ["Si", 0.3764, 0.3736, 0.3099], ["Si", 0.1236, 0.6264, 0.3099], ["Si", 0.3764, 0.8736, 0.3099], ["Si", 0.6236, 0.1264, 0.3099], ["Si", 0.8764, 0.3736, 0.3099], ["Si", 0.6236, 0.6264, 0.3099], ["Si", 0.8764, 0.8736, 0.3099], ["Si", 0.9986, 0.0014, 0.2666], ["Si", 0.2514, 0.2486, 0.2666], ["Si", 0.9986, 0.5014, 0.2666], ["Si", 0.2514, 0.7486, 0.2666], ["Si", 0.4986, 0.0014, 0.2666], ["Si", 0.7514, 0.2486, 0.2666], ["Si", 0.4986, 0.5014, 0.2666], ["Si", 0.7514, 0.7486, 0.2666], ["Ge", 0.1236, 0.3736, 0.2224], ["Si", 0.3764, 0.1264, 0.2224], ["Ge", 0.1236, 0.8736, 0.2224], ["Si", 0.3764, 0.6264, 0.2224], ["Ge", 0.6236, 0.3736, 0.2224], ["Si", 0.8764, 0.1264, 0.2224], ["Ge", 0.6236, 0.8736, 0.2224], ["Si", 0.8764, 0.6264, 0.2224], ["Si", 0.9986, 0.2486, 0.1771], ["Ge", 0.2514, 0.0014, 0.1771], ["Si", 0.9986, 0.7486, 0.1771], ["Ge", 0.2514, 0.5014, 0.1771], ["Si", 0.4986, 0.2486, 0.1771], ["Ge", 0.7514, 0.0014, 0.1771], ["Si", 0.4986, 0.7486, 0.1771], ["Ge", 0.7514, 0.5014, 0.1771], ["Si", 0.1236, 0.1264, 0.1328], ["Si", 0.3764, 0.3736, 0.1328], ["Si", 0.1236, 0.6264, 0.1328], ["Si", 0.3764, 0.8736, 0.1328], ["Si", 0.6236, 0.1264, 0.1328], ["Si", 0.8764, 0.3736, 0.1328], ["Si", 0.6236, 0.6264, 0.1328], ["Si", 0.8764, 0.8736, 0.1328], ["Si", 0.0071, 0.9962, 0.088], ["Si", 0.2526, 0.2458, 0.089], ["Si", 0.9985, 0.4976, 0.0879], ["Si", 0.2564, 0.7449, 0.0895], ["Si", 0.499, 0.9982, 0.089], ["Si", 0.7551, 0.2506, 0.0887], ["Si", 0.4988, 0.5048, 0.088], ["Si", 0.7491, 0.753, 0.0899], ["Ge", 0.1246, 0.3643, 0.0436], ["Si", 0.3749, 0.1193, 0.0445], ["Ge", 0.1401, 0.8694, 0.0424], ["Si", 0.3957, 0.6473, 0.0432], ["Ge", 0.6274, 0.378, 0.0441], ["Si", 0.9004, 0.1417, 0.0473], ["Ge", 0.6084, 0.86, 0.0429], ["Si", 0.8784, 0.6362, 0.0463], ["Si", 0.021, 0.2383, 0.985], ["Ge", 0.2887, 0.9741, 0.9922], ["Si", 0.026, 0.7252, 0.0003], ["Ge", 0.2483, 0.5237, 0.0035], ["Si", 0.4973, 0.2493, 0.0017], ["Ge", 0.7642, 0.0065, 0.011], ["Si", 0.5301, 0.7632, 0.9717], ["Ge", 0.7391, 0.5327, 0.9975], ["O", 0.5633, 0.6741, 0.5734], ["O", 0.3817, 0.0389, 0.7757], ["O", 0.1044, 0.1615, 0.5852], ["O", 0.641, 0.829, 0.9418], ["Hf", 0.831, 0.8652, 0.9372], ["O", 0.1981, 0.3699, 0.6324], ["O", 0.1201, 0.6143, 0.9885], ["O", 0.6147, 0.9076, 0.6039], ["O", 0.4485, 0.3298, 0.5713], ["O", 0.0726, 0.1136, 0.9638], ["O", 0.401, 0.3953, 0.8803], ["La", 0.7586, 0.8718, 0.7147], ["Hf", 0.9578, 0.4284, 0.9183], ["O", 0.4367, 0.894, 0.8543], ["Hf", 0.6862, 0.7367, 0.6125], ["O", 0.0198, 0.1976, 0.6659], ["Hf", 0.9048, 0.57, 0.6683], ["La", 0.8599, 0.5084, 0.5445], ["O", 0.8153, 0.8714, 0.6411], ["Hf", 0.0137, 0.2254, 0.8299], ["O", 0.3979, 0.6524, 0.8064], ["Hf", 0.53, 0.9606, 0.8023], ["O", 0.5151, 0.5939, 0.8728], ["O", 0.9786, 0.4107, 0.684], ["Hf", 0.3743, 0.7294, 0.8708], ["O", 0.8681, 0.3084, 0.8812], ["O", 0.8862, 0.2842, 0.9667], ["O", 0.2703, 0.7118, 0.4953], ["O", 0.4817, 0.0792, 0.4929], ["O", 0.2007, 0.6071, 0.6873], ["O", 0.1294, 0.6082, 0.7758], ["O", 0.8415, 0.5224, 0.9525], ["O", 0.0235, 0.0359, 0.4917], ["O", 0.0691, 0.8486, 0.7334], ["O", 0.3598, 0.9084, 0.5655], ["O", 0.2384, 0.1293, 0.7052], ["O", 0.6341, 0.1777, 0.8836], ["Hf", 0.1508, 0.0268, 0.9119], ["La", 0.3463, 0.1638, 0.5434], ["O", 0.3008, 0.143, 0.9122], ["O", 0.8878, 0.0167, 0.579], ["Hf", 0.5988, 0.5212, 0.691], ["O", 0.8608, 0.5941, 0.8008], ["O", 0.0128, 0.5611, 0.8783], ["Hf", 0.4551, 0.8056, 0.705], ["O", 0.9743, 0.9491, 0.8998], ["O", 0.8117, 0.2962, 0.7798], ["O", 0.0965, 0.931, 0.6434], ["O", 0.3679, 0.3739, 0.4569], ["Hf", 0.971, 0.717, 0.7731], ["La", 0.131, 0.3148, 0.7275], ["O", 0.8693, 0.3882, 0.4599], ["O", 0.4334, 0.6151, 0.7012], ["O", 0.634, 0.3797, 0.8273], ["O", 0.8479, 0.7746, 0.8797], ["O", 0.1373, 0.3425, 0.8705], ["Hf", 0.1427, 0.4944, 0.8314], ["Hf", 0.1613, 0.7887, 0.6825], ["Hf", 0.2723, 0.3197, 0.9188], ["Hf", 0.4954, 0.5121, 0.5597], ["Hf", 0.0573, 0.7492, 0.8859], ["Hf", 0.7483, 0.4685, 0.7822], ["O", 0.7342, 0.5692, 0.6439], ["O", 0.7658, 0.0417, 0.9485], ["O", 0.4959, 0.4738, 0.6357], ["Hf", 0.6012, 0.3092, 0.6138], ["O", 0.4934, 0.9801, 0.685], ["O", 0.6766, 0.9658, 0.8444], ["O", 0.8829, 0.6914, 0.7174], ["O", 0.8735, 0.8762, 0.4544], ["O", 0.6005, 0.6129, 0.9753], ["Hf", 0.7289, 0.246, 0.9325], ["O", 0.0976, 0.3415, 0.9512], ["O", 0.9885, 0.7561, 0.9495], ["O", 0.3765, 0.8864, 0.4557], ["O", 0.296, 0.7825, 0.737], ["O", 0.8683, 0.1082, 0.832], ["Hf", 0.3034, 0.589, 0.75], ["Hf", 0.0261, 0.3327, 0.6175], ["Hf", 0.4874, 0.5049, 0.9306], ["O", 0.7777, 0.2377, 0.6217], ["O", 0.5082, 0.5258, 0.4958], ["O", 0.0408, 0.3831, 0.7958], ["Hf", 0.1614, 0.0962, 0.6448], ["O", 0.4329, 0.7028, 0.9349], ["La", 0.1782, 0.9829, 0.7811], ["O", 0.5705, 0.5077, 0.762], ["O", 0.4125, 0.3247, 0.9681], ["O", 0.217, 0.215, 0.4888], ["O", 0.812, 0.1873, 0.4984], ["Hf", 0.474, 0.4809, 0.8237], ["O", 0.0002, 0.5595, 0.4906], ["O", 0.1087, 0.7909, 0.5654], ["O", 0.8464, 0.8609, 0.7813], ["O", 0.2108, 0.8559, 0.8981], ["O", 0.8603, 0.8738, 0.0006], ["O", 0.3024, 0.444, 0.7981], ["O", 0.568, 0.1269, 0.6093], ["O", 0.2988, 0.5006, 0.9475], ["La", 0.8157, 0.2575, 0.7011], ["O", 0.6342, 0.396, 0.9344], ["Hf", 0.7074, 0.2011, 0.8245], ["O", 0.6045, 0.124, 0.7797], ["Hf", 0.8583, 0.9219, 0.8404], ["O", 0.9613, 0.5016, 0.6087], ["O", 0.613, 0.7359, 0.6769], ["Hf", 0.7394, 0.0465, 0.6208], ["O", 0.32, 0.4132, 0.7117], ["O", 0.957, 0.3184, 0.5559], ["O", 0.0172, 0.7142, 0.648], ["O", 0.214, 0.6467, 0.8647], ["O", 0.062, 0.155, 0.7726], ["Hf", 0.276, 0.7509, 0.5568], ["Hf", 0.9662, 0.8355, 0.6012], ["O", 0.6619, 0.4319, 0.5696], ["La", 0.4459, 0.1633, 0.7165], ["O", 0.333, 0.1086, 0.6222], ["Hf", 0.4448, 0.9654, 0.6194], ["O", 0.1245, 0.0918, 0.8516], ["O", 0.8403, 0.7191, 0.5765], ["O", 0.4429, 0.897, 0.9776], ["O", 0.0376, 0.824, 0.826], ["O", 0.7688, 0.4756, 0.7176], ["O", 0.334, 0.8315, 0.6521], ["O", 0.5664, 0.845, 0.7568], ["Hf", 0.9577, 0.142, 0.5385], ["O", 0.6034, 0.3237, 0.6822], ["Hf", 0.3116, 0.4997, 0.6507], ["O", 0.5938, 0.1691, 0.9729], ["La", 0.531, 0.0119, 0.9175], ["O", 0.7468, 0.0669, 0.6843], ["O", 0.3247, 0.5917, 0.5878]]}, "structure_after_r2scan": {"lattice_angstrom": [[10.99, 0.0, 0.0], [0.0, 10.99, 0.0], [0.0, 0.0, 31.028]], "sites_fractional": [["Si", 0.9831, 0.9834, 0.4435], ["Si", 0.2597, 0.2741, 0.4415], ["Si", 0.97, 0.4956, 0.4438], ["Si", 0.2864, 0.7678, 0.4446], ["Si", 0.4583, 0.0059, 0.4462], ["Si", 0.7934, 0.2601, 0.4487], ["Si", 0.4715, 0.4752, 0.4456], ["Si", 0.7806, 0.7949, 0.4257], ["Ge", 0.1156, 0.3846, 0.4013], ["Si", 0.3647, 0.1343, 0.3966], ["Ge", 0.1274, 0.8661, 0.4039], ["Si", 0.3837, 0.6255, 0.3999], ["Ge", 0.6246, 0.3589, 0.4078], ["Si", 0.8874, 0.1297, 0.3987], ["Ge", 0.6063, 0.8925, 0.4026], ["Si", 0.8732, 0.6269, 0.3946], ["Si", 0.0045, 0.2535, 0.3536], ["Ge", 0.2456, 0.998, 0.3545], ["Si", 0.0043, 0.7521, 0.3537], ["Ge", 0.2508, 0.5046, 0.355], ["Si", 0.5012, 0.2489, 0.3551], ["Ge", 0.7544, 0.0055, 0.3553], ["Si", 0.5021, 0.7507, 0.3546], ["Ge", 0.741, 0.4928, 0.3557], ["Si", 0.1236, 0.1264, 0.3099], ["Si", 0.3764, 0.3736, 0.3099], ["Si", 0.1236, 0.6264, 0.3099], ["Si", 0.3764, 0.8736, 0.3099], ["Si", 0.6236, 0.1264, 0.3099], ["Si", 0.8764, 0.3736, 0.3099], ["Si", 0.6236, 0.6264, 0.3099], ["Si", 0.8764, 0.8736, 0.3099], ["Si", 0.9986, 0.0014, 0.2666], ["Si", 0.2514, 0.2486, 0.2666], ["Si", 0.9986, 0.5014, 0.2666], ["Si", 0.2514, 0.7486, 0.2666], ["Si", 0.4986, 0.0014, 0.2666], ["Si", 0.7514, 0.2486, 0.2666], ["Si", 0.4986, 0.5014, 0.2666], ["Si", 0.7514, 0.7486, 0.2666], ["Ge", 0.1236, 0.3736, 0.2224], ["Si", 0.3764, 0.1264, 0.2224], ["Ge", 0.1236, 0.8736, 0.2224], ["Si", 0.3764, 0.6264, 0.2224], ["Ge", 0.6236, 0.3736, 0.2224], ["Si", 0.8764, 0.1264, 0.2224], ["Ge", 0.6236, 0.8736, 0.2224], ["Si", 0.8764, 0.6264, 0.2224], ["Si", 0.9986, 0.2486, 0.1771], ["Ge", 0.2514, 0.0014, 0.1771], ["Si", 0.9986, 0.7486, 0.1771], ["Ge", 0.2514, 0.5014, 0.1771], ["Si", 0.4986, 0.2486, 0.1771], ["Ge", 0.7514, 0.0014, 0.1771], ["Si", 0.4986, 0.7486, 0.1771], ["Ge", 0.7514, 0.5014, 0.1771], ["Si", 0.1236, 0.1264, 0.1328], ["Si", 0.3764, 0.3736, 0.1328], ["Si", 0.1236, 0.6264, 0.1328], ["Si", 0.3764, 0.8736, 0.1328], ["Si", 0.6236, 0.1264, 0.1328], ["Si", 0.8764, 0.3736, 0.1328], ["Si", 0.6236, 0.6264, 0.1328], ["Si", 0.8764, 0.8736, 0.1328], ["Si", 0.0006, 0.9986, 0.0896], ["Si", 0.2475, 0.2526, 0.0897], ["Si", 0.9986, 0.4973, 0.087], ["Si", 0.2529, 0.7482, 0.0901], ["Si", 0.4878, 0.0058, 0.09], ["Si", 0.7547, 0.2505, 0.0878], ["Si", 0.4991, 0.5015, 0.0892], ["Si", 0.7482, 0.7486, 0.0878], ["Ge", 0.1282, 0.3704, 0.0405], ["Si", 0.3616, 0.1246, 0.0449], ["Ge", 0.1262, 0.8727, 0.0447], ["Si", 0.4023, 0.6513, 0.0483], ["Ge", 0.619, 0.3714, 0.0418], ["Si", 0.896, 0.1376, 0.0455], ["Ge", 0.5938, 0.8647, 0.0465], ["Si", 0.8804, 0.6348, 0.0432], ["Si", 0.0259, 0.2295, 0.9876], ["Ge", 0.2446, 0.9983, 0.9946], ["Si", 0.0318, 0.7245, 0.9992], ["Ge", 0.2604, 0.5311, 0.0037], ["Si", 0.4892, 0.2378, 0.9994], ["Ge", 0.7584, 0.9953, 0.0134], ["Si", 0.5511, 0.7461, 0.9565], ["Ge", 0.7483, 0.5157, 0.9965], ["O", 0.5551, 0.6732, 0.5713], ["O", 0.3807, 0.0343, 0.77], ["O", 0.0938, 0.1631, 0.5818], ["O", 0.6636, 0.8092, 0.9311], ["Hf", 0.8408, 0.8671, 0.9363], ["O", 0.1897, 0.3688, 0.6302], ["O", 0.1326, 0.6215, 0.9872], ["O", 0.6081, 0.907, 0.6003], ["O", 0.4432, 0.3296, 0.5681], ["O", 0.0993, 0.1026, 0.9697], ["O", 0.3964, 0.38, 0.8764], ["La", 0.7546, 0.8702, 0.7118], ["Hf", 0.9562, 0.4036, 0.9139], ["O", 0.4216, 0.8994, 0.848], ["Hf", 0.6796, 0.7367, 0.6091], ["O", 0.0116, 0.1954, 0.6625], ["Hf", 0.8984, 0.5693, 0.6644], ["La", 0.8538, 0.5094, 0.5405], ["O", 0.8082, 0.8714, 0.6379], ["Hf", 0.0104, 0.2114, 0.8231], ["O", 0.3942, 0.6526, 0.803], ["Hf", 0.5293, 0.9604, 0.7998], ["O", 0.4942, 0.5887, 0.8744], ["O", 0.9688, 0.4087, 0.6802], ["Hf", 0.3631, 0.7319, 0.8658], ["O", 0.8558, 0.2924, 0.8764], ["O", 0.8947, 0.2586, 0.9606], ["O", 0.2632, 0.7089, 0.492], ["O", 0.483, 0.077, 0.4901], ["O", 0.1935, 0.6062, 0.6831], ["O", 0.1239, 0.6002, 0.7721], ["O", 0.8456, 0.4999, 0.9509], ["O", 0.0215, 0.0379, 0.49], ["O", 0.0657, 0.8447, 0.7301], ["O", 0.3563, 0.9, 0.5613], ["O", 0.2386, 0.1341, 0.6981], ["O", 0.6327, 0.1563, 0.8819], ["Hf", 0.1435, 0.0163, 0.9067], ["La", 0.3454, 0.1623, 0.5383], ["O", 0.2912, 0.1336, 0.9078], ["O", 0.8778, 0.0159, 0.5752], ["Hf", 0.5917, 0.5225, 0.6875], ["O", 0.8606, 0.5898, 0.7971], ["O", 0.007, 0.5457, 0.876], ["Hf", 0.449, 0.8053, 0.7021], ["O", 0.9623, 0.9701, 0.8986], ["O", 0.8049, 0.3002, 0.7767], ["O", 0.0895, 0.9312, 0.6398], ["O", 0.3647, 0.3746, 0.4555], ["Hf", 0.969, 0.7141, 0.7695], ["La", 0.1274, 0.3112, 0.7218], ["O", 0.8643, 0.3922, 0.4571], ["O", 0.4266, 0.6151, 0.6975], ["O", 0.6294, 0.3855, 0.8265], ["O", 0.8633, 0.7707, 0.8789], ["O", 0.1269, 0.3317, 0.8672], ["Hf", 0.1348, 0.4842, 0.8276], ["Hf", 0.1545, 0.7872, 0.6781], ["Hf", 0.2663, 0.3074, 0.9156], ["Hf", 0.4893, 0.511, 0.5564], ["Hf", 0.0518, 0.7308, 0.8827], ["Hf", 0.7407, 0.4712, 0.7788], ["O", 0.728, 0.5694, 0.6404], ["O", 0.7568, 0.0317, 0.9495], ["O", 0.4895, 0.4722, 0.6327], ["Hf", 0.595, 0.3085, 0.6103], ["O", 0.4849, 0.9784, 0.6804], ["O", 0.6716, 0.939, 0.8436], ["O", 0.8795, 0.6893, 0.7139], ["O", 0.872, 0.881, 0.4529], ["O", 0.5845, 0.6033, 0.9669], ["Hf", 0.7279, 0.2187, 0.9325], ["O", 0.0993, 0.3278, 0.9486], ["O", 0.9998, 0.7622, 0.9479], ["O", 0.3713, 0.887, 0.4545], ["O", 0.2903, 0.78, 0.7339], ["O", 0.8605, 0.1001, 0.8246], ["Hf", 0.2983, 0.5863, 0.7468], ["Hf", 0.0172, 0.3317, 0.614], ["Hf", 0.4889, 0.4722, 0.9276], ["O", 0.7717, 0.236, 0.6183], ["O", 0.5071, 0.5274, 0.493], ["O", 0.0394, 0.3709, 0.7907], ["Hf", 0.1544, 0.0963, 0.64], ["O", 0.4324, 0.7639, 0.9255], ["La", 0.1803, 0.9709, 0.779], ["O", 0.5621, 0.5086, 0.7595], ["O", 0.4072, 0.3082, 0.9628], ["O", 0.2121, 0.2156, 0.486], ["O", 0.8052, 0.1898, 0.4949], ["Hf", 0.4657, 0.4821, 0.822], ["O", 0.9971, 0.5609, 0.4886], ["O", 0.1018, 0.7943, 0.5619], ["O", 0.8431, 0.855, 0.7785], ["O", 0.2014, 0.8498, 0.8916], ["O", 0.855, 0.8658, 0.9999], ["O", 0.2979, 0.4419, 0.796], ["O", 0.5605, 0.1263, 0.606], ["O", 0.3117, 0.5022, 0.9476], ["La", 0.8074, 0.2572, 0.6981], ["O", 0.6355, 0.372, 0.9339], ["Hf", 0.7067, 0.2115, 0.825], ["O", 0.6027, 0.1259, 0.7822], ["Hf", 0.8514, 0.916, 0.8376], ["O", 0.9556, 0.5021, 0.6052], ["O", 0.607, 0.7345, 0.674], ["Hf", 0.7314, 0.0457, 0.6179], ["O", 0.3141, 0.4135, 0.7087], ["O", 0.9477, 0.3197, 0.5526], ["O", 0.0096, 0.7145, 0.6438], ["O", 0.2089, 0.6344, 0.861], ["O", 0.0627, 0.1431, 0.7671], ["Hf", 0.2674, 0.7469, 0.5533], ["Hf", 0.9583, 0.8368, 0.5972], ["O", 0.6557, 0.4319, 0.5664], ["La", 0.4438, 0.1613, 0.7132], ["O", 0.323, 0.1021, 0.6147], ["Hf", 0.4369, 0.9618, 0.6151], ["O", 0.1214, 0.0812, 0.8465], ["O", 0.8321, 0.7207, 0.5723], ["O", 0.517, 0.8499, 0.9927], ["O", 0.036, 0.8144, 0.8234], ["O", 0.7604, 0.4774, 0.7145], ["O", 0.3275, 0.8284, 0.6487], ["O", 0.5632, 0.8472, 0.7529], ["Hf", 0.9484, 0.1429, 0.5352], ["O", 0.5981, 0.3226, 0.6789], ["Hf", 0.3046, 0.4995, 0.6469], ["O", 0.5814, 0.1519, 0.971], ["La", 0.5228, 0.9922, 0.9157], ["O", 0.7373, 0.0661, 0.6818], ["O", 0.3166, 0.5878, 0.5845]]}, "definitions": "The barrier for holes is the channel's valence edge less the insulator's, and that for electrons is the insulator's conduction edge less the channel's. By our own rule, the glass's valence edge passes over one filled level for every 20 anions, which in oxides usually puts it 0.2 to 0.7 eV under the highest, and with nitrogen can put it further. Its conduction edge passes over up to as many empty levels that are spread over fewer than ten atoms.", "run_times": ["r²SCAN and HSE06 on the channel's crystal in our DFT code (8 atoms): 120 s on 16 vCPUs (Intel Xeon).", "melt, quench and vibrations of the glass with PET-MAD, 6 runs (87 atoms): 775 to 842 s each on 4 vCPUs (Intel Xeon).", "r²SCAN relaxation of the glass in our DFT code, 6 runs (87 atoms): 113 to 552 s each on 16 vCPUs (AMD EPYC, Intel Xeon).", "levels of the glass in our DFT code, once with HSE06 and twice with dielectric-dependent PBE0, 6 runs (87 atoms): 281 to 565 s each on 16 vCPUs (AMD EPYC).", "melt and quench of the insulator on the channel with PET-MAD, 10 runs (220 atoms): 665 to 1,392 s each on 16 vCPUs (AMD EPYC, Intel Xeon).", "r²SCAN relaxation of the stack in our DFT code, 10 runs (220 atoms): 301 to 466 s each on 16 vCPUs (AMD EPYC, Intel Xeon)."]}